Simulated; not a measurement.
{"step": "Ir(MeCp)(chd)* → Ir(MeCp)* + chd*", "abbreviations": {"MeCp": "methylcyclopentadienyl, C6H7", "chd": "1,3-cyclohexadiene, C6H8"}, "face": "Ir(100)", "about": "Part of a network of reactions for the thermal atomic layer deposition of Ir on itself. The slab was cut from the crystal at rev-vdW-DF2's lattice (a = 3.859 Å), and is 7.7 Å thick, with its lowest 60% of atoms held. In rev-vdW-DF2 its surface energy is 22% above that of the lowest face that was tried, (111). In rev-vdW-DF2's tests of this slab with Cl, CO and an adatom, a finer k-mesh than the energies' moved an energy of adsorption by up to 0.009 eV (0.5%), a wider cell (where the site was the same) by 0.02 eV (0.9%), and more held layers by 0.06 eV (3.3%), where the percentages are of those energies' mean size. This face is as it was cut. A real clean Ir(100) takes on a denser, nearly hexagonal top layer, which many adsorbates undo, and which wasn't calculated.", "method": "Plane-wave PAW DFT in our DFT code. rev-vdW-DF2 made the structures and vibrations, from starts that learned potentials proposed, and r²SCAN+rVV10, optB88-vdW and RPBE are single points on those structures. optB88-vdW is close kin to rev-vdW-DF2, so their agreement shows little, and RPBE has no dispersion, so it binds large fragments too weakly. A star marks what is adsorbed. Each fragment is alone in its cell on a clean face, where a film that grows is crowded and rough. Energies are electronic, with no zero-point energy unless they say so. The slab is Ir125, with its lowest 75 atoms held, in a cell of 1.86 nm² by 30 Å, with a dipole correction. Its k-mesh is 2×2 shifted for structures and 3×3 shifted for energies, which are extrapolated from a Gaussian smearing of 0.2 eV. Each energy had a search for lower electronic states. rev-vdW-DF2's also tested for a magnet, and the other methods have spin only where it found one. Reactants and products are each at their lowest found, and apart, from runs that aren't among those timed here. For a metal complex that any cycle doses, a whole silane, H2, O2, O3 and N2O, that is only among the forms in which it lands from the gas.", "search": "The learned potential PET-MAD began 64 scans, and refined the lowest. Another learned potential climbed from 32 copies of the lowest tops.", "known_errors": ["Against 9 binding energies of H, O and small molecules on Ru, Rh and Ir, derived from measurements, the mean absolute error was 0.33 eV (29% of the mean size) in rev-vdW-DF2, 0.49 (43%) in r²SCAN+rVV10, 0.33 (29%) in optB88-vdW and 0.29 (25%) in RPBE. In rev-vdW-DF2, all of them were too strong. RPBE's error is mostly that of NH₃ and two alkanes, which it binds too weakly or not at all. In rev-vdW-DF2, 7 differences between them of over 0.2 eV (0.61 on average) were 25% off, and 100% had the right sign. So rev-vdW-DF2 missed our pass mark (0.2 eV and 25%, with differences under 50% off and 85% right in sign). Trends between faces are barely tested. No measured case had a halogen, a precursor or a large ligand, or was on Mo or a compound.", "In all 26 whole reactions that were checked against tabulated enthalpies (of metal halides, carbonyls and RuO₄), all four methods put the way from the gaseous precursor to the film too far uphill, by a mean 1.6 to 1.9 eV a molecule (47% to 57% of the mean size). Their spread doesn't show this error, and how it's shared among the steps is unknown.", "A random 162 steps were searched again on PET-MAD alone, about three times as hard and from another seed. In rev-vdW-DF2 its top was over 0.1 eV lower (about 14% of a typical barrier) in 24, and that much higher in 11. Only 10 of the lower ones were converged saddles that lead to the products, and those were at most 0.5 eV lower.", "As a test of the program alone, VASP made r²SCAN+rVV10 single points on the same structures for 1099 steps of smaller fragments without spin. Its barriers differed from our DFT code's by a mean 0.004 eV (0.6% of their mean size), and by at most 0.03."], "outcome": "Its barrier is unknown, which doesn't show that the step is slow. DFT converged no saddle on the lowest proposed path, and gave no sound estimate of its top.", "reaction_energy_eV": {"rev-vdW-DF2": -1.18, "r²SCAN+rVV10": -1.29, "optB88-vdW": -1.21, "RPBE": -1.49, "range": "0.31 eV, 24% of their mean size (0.11 eV without RPBE)", "signs": "agree"}, "notes": ["Whatever has over nine atoms other than H is in a wider cell than the rest. Each energy is taken against its own cell's clean slab."], "doubts": ["Some of these results are doubtful; see the notes after them."], "notes_on_the_results": {"doubts": ["Ir(MeCp)(chd)* has a ring that lies on the slab, and holds its Ir by only one carbon, so it's well on the way to splitting."]}, "run_times": ["a search for a fragment's poses with the learned potential PET-MAD (153 atoms): 2,075 s on 16 vCPUs (Intel Xeon).", "a search for a step's saddles with the learned potential PET-MAD (153 atoms): 10,091 s on 16 vCPUs (Intel Xeon).", "rev-vdW-DF2 search for a saddle and its ends in our DFT code, with the learned potential PET-MAD choosing the steps (153 atoms): 11,503 s on 16 vCPUs (AMD EPYC).", "rev-vdW-DF2 relaxation of a slab in our DFT code (125 atoms): 186 s on 16 vCPUs (Intel Xeon).", "a run of our DFT code that needed more memory (125 atoms): 231 s on 16 vCPUs (AMD EPYC).", "rev-vdW-DF2 single point on a slab in our DFT code, with a search for lower electronic states (125 atoms): 959 s on 32 vCPUs (AMD EPYC).", "r²SCAN+rVV10 single point on a slab in our DFT code, with a search for lower electronic states (125 atoms): 1,051 s on 16 vCPUs (Intel Xeon).", "optB88-vdW single point on a slab in our DFT code, with a search for lower electronic states (125 atoms): 213 s on 16 vCPUs (AMD EPYC).", "RPBE single point on a slab in our DFT code, with a search for lower electronic states (125 atoms): 152 s on 16 vCPUs (AMD EPYC).", "rev-vdW-DF2 single point on a slab in our DFT code, with a search for lower electronic states (125 atoms): 294 s on 16 vCPUs (Intel Xeon).", "searches for saddles and their ends with a learned potential, and not DFT (153 atoms): 39 s on one shared H100.", "rev-vdW-DF2 relaxation of a held top in our DFT code, with the learned potential PET-MAD choosing the steps (153 atoms): 955 s on 16 vCPUs (Intel Xeon)."]}